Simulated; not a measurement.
{"formula": "Ba2IrN2", "space_group": "I4/mmm", "property": "relaxed structure and formation energy", "method": {"name": "r²SCAN", "program": "dft", "known_error": "On compounds other than oxides and halides in our tests, it missed measured formation enthalpies by 0.06 eV per atom and volumes by 1.6% on average. Its competing phases and elements may have used one too. Put on one zero, their energies agreed within 0.13 meV per atom in nine of ten, but about one magnetic run in fifty ended in another state."}, "notes": ["A learned potential took the relaxation's first steps, and DFT finished it. No distortion of lower symmetry was looked for, except any that an order of spins or orbitals brings, so the crystal may be unstable against one.", "The values with spin–orbit coupling rest on a further run, with no atom moved and the spins started along c. All the others leave it out.", "The hull is built from a list of measured and predicted phases of these elements, in the same method. Most of those were relaxed by a learned potential and then loosely by DFT, which in a few left the potential's cell as it was.", "In our tests the cohesive energies of 22 transition metals missed by 0.4 eV per atom on average, and a compound carries its elements' errors in proportion.", "The states at the Fermi level are averaged over about 0.1 eV.", "The formation energy is relative to bcc Ba, fcc Ir and N₂ molecules.", "Our list of phases has no other structure of this formula, so none was compared."], "caution": "Some of these results are doubtful; see the notes after them.", "values": {"formation_energy_eV_per_atom": -0.648, "energy_above_hull_meV_per_atom": 33, "cohesive_energy_eV_per_atom": 4.8, "band_gap_eV": 0.0, "states_at_fermi_level_per_eV_per_atom": 0.59, "unenhanced_sommerfeld_coefficient_mJ_per_K2_per_mol_of_atoms": 1.4, "density_g_per_cm3": 7.28, "volume_Å3_per_atom": 22.56, "magnetic_order": "ferromagnetic", "kind_of_order_is_decided_in_this_method": true, "net_moment_μB_per_formula_unit": 0.66, "formation_energy_with_spin_orbit_eV_per_atom": -0.651, "band_gap_with_spin_orbit_eV": 0.0, "dimensions_of_bonding": 3, "is_polar": false, "nearest_neighbours_Å": {"Ir–N": 1.83, "Ba–N": 2.78}, "neighbours": {"Ba": "5 N (1 at 2.78 and 4 at 2.96 Å) [BaN₅ square pyramid]", "Ir": "2 N at 1.83 Å (180° apart)", "N": "1 Ir at 1.83 Å and 5 Ba (1 at 2.78 and 4 at 2.96 Å)"}, "shortest_distances_of_other_pairs_Å": {"Ba–Ir": 3.47, "Ba–Ba": 3.62}, "lowest_mixture_of_other_formulas": [{"formula": "BaIrN", "space_group": "P4/mmm", "share_of_atoms": 0.6, "formation_energy_eV_per_atom": -0.702, "structure_is_from": "our own calculations"}, {"formula": "Ba12N7", "space_group": "P2/m", "share_of_atoms": 0.224, "formation_energy_eV_per_atom": -0.624, "structure_is_from": "our own calculations"}, {"formula": "BaN2", "space_group": "C2/c", "share_of_atoms": 0.176, "formation_energy_eV_per_atom": -0.68, "structure_is_from": "the Materials Project"}], "energy_above_that_mixture_meV_per_atom": 33}, "structure": {"cell": {"a": 4.19, "c": 12.852}, "sites": [["Ba", "4e", 0, 0, 0.3592], ["Ir", "2a", 0, 0, 0], ["N", "4e", 0, 0, 0.1426]], "relaxed_in": "r²SCAN", "before_relaxation": {"source": "a calculated one, made by putting other elements into a structure from the Materials Project or the Crystallography Open Database and relaxing it with the learned potential PET-OMat", "space_group": "I4/mmm", "cell": {"a": 4.228, "c": 12.981}, "sites": [["Ba", "4e", 0, 0, 0.3588], ["Ir", "2a", 0, 0, 0], ["N", "4e", 0, 0, 0.1423]]}}, "notes_on_the_results": {"notes": ["Through its 5 N, Ba shares edges with 8 Ba, and corners with 4 Ba (Ba–N–Ba 179°). That count leaves out Ir.", "The relaxed crystal is itself among the listed phases, one from Alexandria.", "DFT often gives a metal weak moments that the real one lacks, so this one's may not be real.", "Its states at the Fermi level have no value with spin–orbit coupling, since the ground state and the further runs with it and without it don't all have the same net moment, which may or may not be the coupling's doing."]}, "run_times": {"relaxation_and_ground_state": ["r²SCAN single point, 13 runs: from 5 s (5 atoms, 288 k-points, light settings) to 41 s (10 atoms, 64 k-points, spin-polarised, light settings) on 4 vCPUs (AMD EPYC), summing to 2.6 min.", "r²SCAN single point (10 atoms, 144 k-points, spin-polarised, light settings): 9 s on 16 vCPUs (AMD EPYC).", "r²SCAN relaxation, 3 runs (5 atoms, spin-polarised): from 10 s (400 k-points, 5 steps) to 16 s (864 k-points, 4 steps) on 16 vCPUs (AMD EPYC), summing to 38 s.", "r²SCAN relaxation (5 atoms, 400 k-points, 4 steps): 16 s on 4 vCPUs (AMD EPYC).", "r²SCAN single point with band energies (5 atoms, 800 k-points, bands at 184 k-points, spin-polarised): 13 s on 16 vCPUs (AMD EPYC).", "r²SCAN single point with density of states, 2 runs (5 atoms, 147 k-points, 1,176-point k-mesh for the density of states, spin-polarised): 16 s each on 4 vCPUs (AMD EPYC).", "r²SCAN+SOC single point with density of states (5 atoms, 147 k-points, 1,176-point k-mesh for the density of states): 23 s on 16 vCPUs (AMD EPYC).", "Together these used 36 vCPU-minutes."]}}